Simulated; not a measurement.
{"formula": "ZrAgAu", "space_group": "P2_1/m", "property": "Mössbauer parameters", "of": {"nucleus": "197Au"}, "method": {"name": "r²SCAN", "program": "dft", "known_error": "Those of linear gold(I) were 11 to 38% too small, and those of square-planar gold(III) up to 1.9 mm/s off, most of all where the measured one is near zero. These runs use the DFT code's usual PAW data, as the ground state did."}, "notes": ["The hyperfine field rests on the calculated magnetic order, leaves out its orbital and dipolar parts, which can be as large, and isn't given as a value. It has hardly been tested at this nucleus, and may be several times off.", "Spin–orbit coupling is left out, which can move the gradients at and beside Au. In our tests it moved some heavy elements' by next to nothing, and Bi's in Bi₂Se₃ by over half.", "The gradients are those of the magnetic state, whose order, uneven filling of the orbitals or slight distortion can give a site a gradient or an asymmetry that the structure's symmetry forbids.", "The line was fitted to shifts from −1.47 to +2.45 mm/s, so one outside that range may be further off.", "The remaining notes are on the crystal's structure and ground state.", "r²SCAN can give a metal moments that are too large, or that the real one lacks, and can choose the wrong order."], "caution": "The crystal's structure or ground state is in some doubt; see the notes after the results.", "values": {"sites": {"Au": {"isomer_shift_mm_per_s": null, "quadrupole_splitting_mm_per_s": -0.59, "Vzz_1e21_V_per_m2": -5.11, "asymmetry": 0.75, "Vzz_axis": "at 61° to its shortest bond (to Zr)", "contact_hyperfine_field_T": null}}}, "structure": {"cell": {"a": 5.077, "b": 4.99, "c": 5.082, "beta": 119.09}, "sites": [["Zr", "2e", 0.02, 0.25, 0.2246], ["Ag", "2e", 0.3551, 0.25, 0.8819], ["Au", "2e", 0.6786, 0.25, 0.5409]], "relaxed_in": "r²SCAN", "starting_structure": "a calculated one from the Alexandria database"}, "ground_state": {"method": "r²SCAN", "program": "dft", "energy_above_hull_meV_per_atom": 26, "magnetic_order": "antiferromagnetic", "kind_of_order_is_decided_in_this_method": false}, "notes_on_the_results": {"notes": ["The parameters are for atoms at rest. Velocities are for the γ ray of 77.3 keV. The splitting has the sign of eQVzz, for the ground level's tabulated quadrupole moment Q of +547 mb (Stone, IAEA, INDC(NDS)-0833, 2021).", "At Au the isomer shift comes out as +4.59 mm/s.", "At Au the calculation gives a contact hyperfine field of size 10.8 T.", "By Löwdin's projections in the DFT code, Au's d orbitals hold 9.56 electrons, and dxy + dx²−y² − (dxz + dyz)/2 − dz² is +0.04, with z along the axis of Vzz. These counts move charge from anions to cations, so they compare only between sites with like neighbours, and to about 0.03 electron. A positive imbalance makes Vzz more positive, but uneven p orbitals, which aren't counted, often outweigh it.", "The isomer shift is against a source in Pt, from the density at the nucleus by a straight line that is fitted to the measured shifts of 12 sites. It misses those by nearly a fifth of their range, so the shift isn't given as a value.", "The remaining notes are on the crystal's structure and ground state.", "The magnetic order is undecided, since the lowest states are too close to rank with confidence."]}, "run_times": {"this_property": ["r²SCAN single point with electric field gradients (12 atoms, 810 k-points, spin-polarised): 4.0 min on 16 vCPUs (Intel Xeon).", "r²SCAN single point with electric field gradients on a coarser k-mesh as a check (12 atoms, 392 k-points, spin-polarised): 57 s on 16 vCPUs (Intel Xeon).", "r²SCAN single point (12 atoms, 400 k-points, spin-polarised): 42 s on 16 vCPUs (AMD EPYC).", "Together these used 90 vCPU-minutes."]}}